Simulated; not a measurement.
{"series": "recombinative desorption, as the crystal changes (reaction: CH₃* + H* → CH₄(g); face: (110); cover of the other sites: H; site: two top atoms that face each other across a trough)", "what_changes": "the crystal", "about": "These values are gathered from the members' own records, and the series may have further members that aren't given here. A pair of members is compared in the methods that have both. The methods disagree on it if two put it in opposite orders, each by more than any stated margin, and it's otherwise too close to tell if one is within that margin. Signs are counted likewise. A percentage is null where the mean size is within the margin. Agreement between methods doesn't show that they're right.", "quantities": [{"quantity": "the barrier from the lowest earlier minimum on the surface to the saddle, in eV", "methods_and_checks": ["Plane-wave PAW DFT on slabs in the DFT code, with no zero-point terms. A learned potential proposed the structures, r²SCAN+rVV10 converged them, and any other method is a single point on those. This sort of step missed our check against measurements. Against 6 measured barriers to the desorption of H₂ from Si, Ge and diamond, and of HCl and HBr from Ge, with zero-point terms added and the lowest of our mechanisms for each, r²SCAN+rVV10 was off by 0.33 eV on average (15% of their mean size), and too high in 4. On the same structures the error was 0.34 eV (15%) in HSE06-D3(BJ), 0.43 eV (19%) in rev-vdW-DF2, 0.49 eV (21%) in RPBE. Of 8 differences over 0.3 eV between those cases, r²SCAN+rVV10 had the right sign in 8, and was off by 0.63 eV (39%) on average. Most of the references rest on desorption peaks with an assumed prefactor, and are uncertain by about 15%. The largest misses, on diamond, are each for one mechanism. RPBE has no dispersion term, so can put a state that dispersion binds, as it does a large adsorbed molecule, far too high. The methods' agreement is therefore also counted without it. A value “on a cluster” is a hybrid's on the slab, corrected to the named method on a cluster that is cut from it, and so isn't independent of that hybrid's."], "members": [{"member": "Ge, at two top atoms that face each other across a trough (Ge–CH₃ and Ge–H)", "note": "Its own record lists a doubt.", "r²SCAN+rVV10": 2.13, "HSE06-D3(BJ)": 2.29, "rev-vdW-DF2": 1.88, "RPBE": 2.04, "ωB97M-V on a cluster": 2.81}, {"member": "Si, at two top atoms that face each other across a trough (Si–CH₃ and Si–H)", "r²SCAN+rVV10": 2.96, "CCSD(T) on a cluster": 3.31, "HSE06-D3(BJ)": 2.97, "rev-vdW-DF2": 2.77, "RPBE": 2.8, "ωB97M-V on a cluster": 3.26}], "agreement": {"margin": 0.03, "all methods but RPBE and ωB97M-V on a cluster and CCSD(T) on a cluster": {"on_each_member's_sign": {"agree": 2, "disagree": 0}, "on_each_pair's_order": {"agree": 1, "disagree": 0}}, "all methods": {"on_each_member's_sign": {"agree": 2, "disagree": 0}, "on_each_pair's_order": {"agree": 1, "disagree": 0}}, "HSE06-D3(BJ) against r²SCAN+rVV10": {"on_each_member's_sign": {"agree": 2, "disagree": 0}, "on_each_pair's_order": {"agree": 1, "disagree": 0}, "mean_difference": 0.085, "mean_absolute_difference_as_percent_of_the_mean_size": 3.3, "mean_absolute_difference_in_changes_between_members_as_percent_of_their_mean_size": 18.1}, "rev-vdW-DF2 against r²SCAN+rVV10": {"on_each_member's_sign": {"agree": 2, "disagree": 0}, "on_each_pair's_order": {"agree": 1, "disagree": 0}, "mean_difference": -0.22, "mean_absolute_difference_as_percent_of_the_mean_size": 8.6, "mean_absolute_difference_in_changes_between_members_as_percent_of_their_mean_size": 7.2}, "RPBE against r²SCAN+rVV10": {"on_each_member's_sign": {"agree": 2, "disagree": 0}, "on_each_pair's_order": {"agree": 1, "disagree": 0}, "mean_difference": -0.125, "mean_absolute_difference_as_percent_of_the_mean_size": 4.9, "mean_absolute_difference_in_changes_between_members_as_percent_of_their_mean_size": 8.4}, "ωB97M-V on a cluster against r²SCAN+rVV10": {"on_each_member's_sign": {"agree": 2, "disagree": 0}, "on_each_pair's_order": {"agree": 1, "disagree": 0}, "mean_difference": 0.49, "mean_absolute_difference_as_percent_of_the_mean_size": 19.3, "mean_absolute_difference_in_changes_between_members_as_percent_of_their_mean_size": 45.8}}}, {"quantity": "the largest rise on the whole way from the reactants to the products, any desorption included, in eV", "methods_and_checks": ["Plane-wave PAW DFT on slabs in the DFT code, with no zero-point terms. A learned potential proposed the structures, r²SCAN+rVV10 converged them, and any other method is a single point on those. This sort of step missed our check against measurements. Against 6 measured barriers to the desorption of H₂ from Si, Ge and diamond, and of HCl and HBr from Ge, with zero-point terms added and the lowest of our mechanisms for each, r²SCAN+rVV10 was off by 0.33 eV on average (15% of their mean size), and too high in 4. On the same structures the error was 0.34 eV (15%) in HSE06-D3(BJ), 0.43 eV (19%) in rev-vdW-DF2, 0.49 eV (21%) in RPBE. Of 8 differences over 0.3 eV between those cases, r²SCAN+rVV10 had the right sign in 8, and was off by 0.63 eV (39%) on average. Most of the references rest on desorption peaks with an assumed prefactor, and are uncertain by about 15%. The largest misses, on diamond, are each for one mechanism. RPBE has no dispersion term, so can put a state that dispersion binds, as it does a large adsorbed molecule, far too high. The methods' agreement is therefore also counted without it. A value “on a cluster” is a hybrid's on the slab, corrected to the named method on a cluster that is cut from it, and so isn't independent of that hybrid's."], "members": [{"member": "Ge, at two top atoms that face each other across a trough (Ge–CH₃ and Ge–H)", "note": "Its own record lists a doubt.", "r²SCAN+rVV10": 2.13, "HSE06-D3(BJ)": 2.29, "rev-vdW-DF2": 1.88, "RPBE": 2.04, "ωB97M-V on a cluster": 2.81}, {"member": "Si, at two top atoms that face each other across a trough (Si–CH₃ and Si–H)", "r²SCAN+rVV10": 2.96, "CCSD(T) on a cluster": 3.31, "HSE06-D3(BJ)": 2.97, "rev-vdW-DF2": 2.77, "RPBE": 2.8, "ωB97M-V on a cluster": 3.26}], "agreement": {"margin": 0.03, "all methods but RPBE and ωB97M-V on a cluster and CCSD(T) on a cluster": {"on_each_member's_sign": {"agree": 2, "disagree": 0}, "on_each_pair's_order": {"agree": 1, "disagree": 0}}, "all methods": {"on_each_member's_sign": {"agree": 2, "disagree": 0}, "on_each_pair's_order": {"agree": 1, "disagree": 0}}, "HSE06-D3(BJ) against r²SCAN+rVV10": {"on_each_member's_sign": {"agree": 2, "disagree": 0}, "on_each_pair's_order": {"agree": 1, "disagree": 0}, "mean_difference": 0.085, "mean_absolute_difference_as_percent_of_the_mean_size": 3.3, "mean_absolute_difference_in_changes_between_members_as_percent_of_their_mean_size": 18.1}, "rev-vdW-DF2 against r²SCAN+rVV10": {"on_each_member's_sign": {"agree": 2, "disagree": 0}, "on_each_pair's_order": {"agree": 1, "disagree": 0}, "mean_difference": -0.22, "mean_absolute_difference_as_percent_of_the_mean_size": 8.6, "mean_absolute_difference_in_changes_between_members_as_percent_of_their_mean_size": 7.2}, "RPBE against r²SCAN+rVV10": {"on_each_member's_sign": {"agree": 2, "disagree": 0}, "on_each_pair's_order": {"agree": 1, "disagree": 0}, "mean_difference": -0.125, "mean_absolute_difference_as_percent_of_the_mean_size": 4.9, "mean_absolute_difference_in_changes_between_members_as_percent_of_their_mean_size": 8.4}, "ωB97M-V on a cluster against r²SCAN+rVV10": {"on_each_member's_sign": {"agree": 2, "disagree": 0}, "on_each_pair's_order": {"agree": 1, "disagree": 0}, "mean_difference": 0.49, "mean_absolute_difference_as_percent_of_the_mean_size": 19.3, "mean_absolute_difference_in_changes_between_members_as_percent_of_their_mean_size": 45.8}}}, {"quantity": "the reaction energy, in eV", "methods_and_checks": ["Plane-wave PAW DFT on slabs in the DFT code, with no zero-point terms. A learned potential proposed the structures, r²SCAN+rVV10 converged them, and any other method is a single point on those. This sort of step missed our check against measurements. Against 6 measured barriers to the desorption of H₂ from Si, Ge and diamond, and of HCl and HBr from Ge, with zero-point terms added and the lowest of our mechanisms for each, r²SCAN+rVV10 was off by 0.33 eV on average (15% of their mean size), and too high in 4. On the same structures the error was 0.34 eV (15%) in HSE06-D3(BJ), 0.43 eV (19%) in rev-vdW-DF2, 0.49 eV (21%) in RPBE. Of 8 differences over 0.3 eV between those cases, r²SCAN+rVV10 had the right sign in 8, and was off by 0.63 eV (39%) on average. Most of the references rest on desorption peaks with an assumed prefactor, and are uncertain by about 15%. The largest misses, on diamond, are each for one mechanism. RPBE has no dispersion term, so can put a state that dispersion binds, as it does a large adsorbed molecule, far too high. The methods' agreement is therefore also counted without it. A value “on a cluster” is a hybrid's on the slab, corrected to the named method on a cluster that is cut from it, and so isn't independent of that hybrid's."], "members": [{"member": "Ge, at two top atoms that face each other across a trough (Ge–CH₃ and Ge–H)", "note": "Its own record lists a doubt.", "r²SCAN+rVV10": 1.25, "HSE06-D3(BJ)": 1.34, "rev-vdW-DF2": 1.04, "RPBE": 0.64}, {"member": "Si, at two top atoms that face each other across a trough (Si–CH₃ and Si–H)", "r²SCAN+rVV10": 1.96, "HSE06-D3(BJ)": 2.0, "rev-vdW-DF2": 1.95, "RPBE": 1.48}], "agreement": {"margin": 0.03, "all methods but RPBE": {"on_each_member's_sign": {"agree": 2, "disagree": 0}, "on_each_pair's_order": {"agree": 1, "disagree": 0}}, "all methods": {"on_each_member's_sign": {"agree": 2, "disagree": 0}, "on_each_pair's_order": {"agree": 1, "disagree": 0}}, "HSE06-D3(BJ) against r²SCAN+rVV10": {"on_each_member's_sign": {"agree": 2, "disagree": 0}, "on_each_pair's_order": {"agree": 1, "disagree": 0}, "mean_difference": 0.065, "mean_absolute_difference_as_percent_of_the_mean_size": 4.0, "mean_absolute_difference_in_changes_between_members_as_percent_of_their_mean_size": 7.0}, "rev-vdW-DF2 against r²SCAN+rVV10": {"on_each_member's_sign": {"agree": 2, "disagree": 0}, "on_each_pair's_order": {"agree": 1, "disagree": 0}, "mean_difference": -0.11, "mean_absolute_difference_as_percent_of_the_mean_size": 6.9, "mean_absolute_difference_in_changes_between_members_as_percent_of_their_mean_size": 28.2}, "RPBE against r²SCAN+rVV10": {"on_each_member's_sign": {"agree": 2, "disagree": 0}, "on_each_pair's_order": {"agree": 1, "disagree": 0}, "mean_difference": -0.545, "mean_absolute_difference_as_percent_of_the_mean_size": 34.0, "mean_absolute_difference_in_changes_between_members_as_percent_of_their_mean_size": 18.3}}}]}